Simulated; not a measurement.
{"material": "Pt₂Ga₃ on Si(001)", "family": "metallic compounds on silicon and germanium", "design": {"semiconductor": "Si", "face": "(001)", "contact": "Pt2Ga3"}, "name": "Pt₂Ga₃ on Si(001)", "semiconductor": "Si", "semiconductor_face": "(001)", "contact": "Pt2Ga3", "contact_structure": "relaxed from COD 7221119", "contact_space_group": "P-3m1", "spin": "none, so any magnetic order is left out", "terminating_element": null, "segregated_element": null, "method": "Periodic cells of alternating semiconductor and contact, each with two interfaces and its own orientation of the contact, which takes the strain. The learned potential PET-MAD chose each cell's endings and arrangement. Our DFT code then relaxed all but the semiconductor's middle in r²SCAN (PAW, 480 eV). A barrier joins r²SCAN's Fermi level to the bulk's HSE06 band edges through the electrostatic potential in that middle, with spin–orbit coupling in the valence edge. It and the interface energy are means of the cell's two interfaces. The interface energy is against the bulk semiconductor and the strained contact, whose strain energy is the learned potential's, at the chemical potentials given, which are in the middle of any range that is left free, and against the pure element for any added atoms. That with no reservoir has each cell at the potentials that favour it least, of those that the two crystals allow. A relaxation has settled once its forces are under 0.12 eV/Å and the next step promises under 0.03 eV, or once they are under 0.35 eV/Å and two steps have gained under 0.03 eV.", "check_against_measurements": {"summary": "This method failed its comparison with measurements on such contacts. Against published barriers of 12 compound contacts on Si and Ge, half of them sputtered nitrides and most with one reading, it was 0.30 eV off (root mean square). The difference between two contacts was 0.36 eV off, which is worse than the 0.26 eV of predicting none, and had the right sign in only 7 of 18 pairs that differ by 0.2 eV or more. Three of the nitrides, including the worst miss, had an amorphous layer at the interface, which the calculation lacks, but it fails without them too. SiGe and interface energies are unchecked. So these values are this method's, and aren't known to be a real contact's.", "properties": {}}, "notes": ["every interface is clean and at 0 K; the search lets the outer 3 to 4 Å of each crystal mix, which for a reactive metal can take up most or all of the contact, as that may be only 11 Å thick", "the search is short and can miss the lowest arrangement, and the barriers have no image lowering or band bending", "the k-mesh is shifted to leave out the zone's centre, so states at a band's very edge aren't sampled; a negative barrier means that the Fermi level lies in the band, and its size is rough", "VASP supplied the band edges' small steps from the k-mesh to the true extrema, and the spin–orbit shift"], "caution": "Some of these results are doubtful; see the notes after them.", "electron_barrier_eV": 0.69, "hole_barrier_eV": 0.43, "hse06_band_gap_eV": 1.12, "interface_energy_J_per_m2": 0.57, "interface_energy_with_no_reservoir_J_per_m2": 1.03, "values_are": "means over the cells", "cells_without_a_result": 0, "barrier_standard_error_eV": 0.07, "barrier_standard_error_is": "from the 0.14 eV by which such a contact's cells usually scatter", "chemical_potentials_against_the_elements_eV": {"Si": 0.0, "Pt": -0.8, "Ga": -0.54}, "cells": [{"contact_face": "(0001)", "contact_strains_percent": [4.6, 3.5], "area_angstrom2": 118.4, "formula": "Ga65Pt49Si139", "electron_barrier_eV": 0.75, "hole_barrier_eV": 0.37, "interface_energy_J_per_m2": 0.59, "k_mesh": [4, 2, 1], "largest_force_eV_per_angstrom": 0.115, "relaxation_settled": true, "thickest_mixed_layer_angstrom": 0.5, "contact_atoms": 114, "contact_atoms_over_3.6_angstrom_from_the_semiconductors": 77, "structure_from_the_learned_potential": {"lattice_angstrom": [[-7.693, 0.0, 0.0], [-3.846, -15.386, 0.0], [4.401, 6.922, 39.948]], "species": ["Ga", "Ga", "Ga", "Ga", "Ga", "Ga", "Ga", "Pt", "Pt", "Pt", "Pt", "Pt", "Pt", "Pt", "Ga", "Ga", "Ga", "Ga", "Ga", "Ga", "Ga", "Pt", "Pt", "Pt", "Si", "Pt", "Si", "Pt", "Si", "Si", "Si", "Pt", "Si", "Pt", "Si", "Si", "Si", "Si", "Si", "Si", "Si", "Si", "Si", "Si", "Si", "Si", "Si", "Si", "Si", "Si", "Si", "Si", "Si", "Si", "Si", "Si", "Si", "Si", "Si", "Si", "Si", "Si", "Si", "Si", "Si", "Si", "Si", "Si", "Si", "Si", "Si", "Si", "Si", "Si", "Si", "Si", "Si", "Si", "Si", "Si", "Si", "Si", "Si", "Si", "Si", "Si", "Si", "Si", "Si", "Si", "Si", "Si", "Si", "Si", "Si", "Si", "Si", "Si", "Si", "Si", "Si", "Si", "Si", "Si", "Si", "Si", "Si", "Si", "Si", "Si", "Si", "Si", "Si", "Si", "Si", "Si", "Si", "Si", "Si", "Si", "Si", "Si", "Si", "Si", "Si", "Si", "Si", "Si", "Si", "Si", "Si", "Si", "Si", "Si", "Si", "Si", "Si", "Si", "Si", "Si", "Si", "Si", "Si", "Si", "Si", "Si", "Si", "Si", "Si", "Si", "Si", "Si", "Si", "Si", "Si", "Si", "Si", "Si", "Si", "Si", "Si", "Si", "Si", "Si", "Si", "Si", "Ga", "Pt", "Si", "Pt", "Pt", "Ga", "Pt", "Pt", "Pt", "Pt", "Ga", "Ga", "Ga", "Ga", "Ga", "Ga", "Ga", "Ga", "Ga", "Ga", "Ga", "Ga", "Ga", "Ga", "Pt", "Pt", "Pt", "Pt", "Pt", "Pt", "Pt", "Ga", "Ga", "Ga", "Ga", "Ga", "Ga", "Ga", "Pt", "Pt", "Pt", "Pt", "Pt", "Pt", "Pt", "Ga", "Ga", "Ga", "Ga", "Ga", "Ga", "Ga", "Ga", "Ga", "Ga", "Ga", "Ga", "Ga", "Ga", "Pt", "Pt", "Pt", "Pt", "Pt", "Pt", "Pt", "Ga", "Ga", "Ga", "Ga", "Ga", "Ga", "Ga", "Pt", "Pt", "Pt", "Pt", "Pt", "Pt", "Pt", "Ga", "Ga", "Ga", "Ga", "Ga", "Ga", "Ga"], "cartesian_positions_angstrom": [[-10.132, -15.346, -13.724], [-6.513, -4.232, -13.645], [-10.324, -10.754, -13.682], [-2.532, -6.304, -13.607], [-6.478, -8.616, -13.678], [-2.457, -2.088, -13.651], [-6.395, -12.953, -13.636], [-7.771, -10.755, -12.8], [-3.856, -4.278, -12.718], [-7.769, -6.535, -12.705], [-3.902, -12.824, -12.691], [-7.579, -15.246, -12.707], [-7.612, -2.05, -12.679], [-3.969, -8.545, -12.657], [-9.028, -13.082, -12.462], [-5.306, -6.373, -12.384], [-9.19, -8.577, -12.299], [-5.063, -2.102, -12.225], [-5.111, -15.152, -12.199], [-5.356, -10.729, -12.149], [-1.638, -3.88, -11.595], [-10.549, -15.092, -11.167], [-6.976, -4.36, -10.996], [-3.208, -10.757, -10.783], [-8.436, -11.38, -10.535], [-3.901, -6.216, -10.345], [-3.547, -0.653, -10.397], [-7.734, -9.086, -10.29], [-7.429, -1.953, -10.204], [-7.854, -6.531, -10.184], [-3.824, -13.062, -10.157], [-7.882, -13.736, -10.186], [-4.17, -8.58, -10.169], [-3.686, -2.954, -10.17], [-5.773, -5.699, -9.022], [-1.783, -1.905, -8.967], [-9.637, -9.65, -8.944], [-5.865, -13.38, -8.942], [-2.046, -5.903, -8.89], [-5.546, -1.982, -8.84], [-5.922, -9.396, -8.813], [-9.673, -13.504, -8.724], [-1.905, -3.887, -7.584], [-5.702, -15.336, -7.549], [-5.781, -11.445, -7.556], [-5.721, -3.884, -7.489], [-2.031, -7.739, -7.456], [-9.6, -11.511, -7.444], [-5.875, -7.544, -7.435], [-5.703, -0.062, -7.445], [-3.77, 0.001, -6.126], [-7.665, -11.523, -6.119], [-7.78, -7.691, -6.102], [0.032, -0.018, -6.126], [-3.868, -11.52, -6.144], [-3.931, -7.686, -6.102], [-3.8, -3.859, -6.139], [-7.683, -3.856, -6.154], [-7.693, -13.462, -4.76], [-7.693, -9.616, -4.76], [-7.693, -5.77, -4.76], [-3.846, -13.462, -4.76], [-3.846, -9.616, -4.76], [-3.846, -5.77, -4.76], [-3.846, -1.923, -4.76], [-7.693, -1.923, -4.76], [-1.923, -1.923, -3.4], [-5.77, -13.462, -3.4], [-5.77, -9.616, -3.4], [-5.77, -1.923, -3.4], [-9.616, -13.462, -3.4], [-9.616, -9.616, -3.4], [-1.923, -5.77, -3.4], [-5.77, -5.77, -3.4], [-1.923, 0.0, -2.04], [-5.77, -11.539, -2.04], [-5.77, -7.693, -2.04], [-5.77, 0.0, -2.04], [-9.616, -11.539, -2.04], [-9.616, -7.693, -2.04], [-1.923, -3.846, -2.04], [-5.77, -3.846, -2.04], [-7.693, -3.846, -0.68], [0.0, 0.0, -0.68], [-3.846, -11.539, -0.68], [-3.846, -3.846, -0.68], [-3.846, 0.0, -0.68], [-7.693, -11.539, -0.68], [-7.693, -7.693, -0.68], [-3.846, -7.693, -0.68], [-7.693, -1.923, 0.68], [-3.846, -13.462, 0.68], [-3.846, -9.616, 0.68], [-3.846, -1.923, 0.68], [-7.693, -13.462, 0.68], [-7.693, -9.616, 0.68], [-7.693, -5.77, 0.68], [-3.846, -5.77, 0.68], [-5.77, -5.77, 2.04], [-5.77, -1.923, 2.04], [-9.616, -13.462, 2.04], [-1.923, -5.77, 2.04], [-1.923, -1.923, 2.04], [-5.77, -13.462, 2.04], [-5.77, -9.616, 2.04], [-9.616, -9.616, 2.04], [-5.77, -3.846, 3.4], [-5.77, 0.0, 3.4], [-9.616, -11.539, 3.4], [-1.923, -3.846, 3.4], [-1.923, 0.0, 3.4], [-5.77, -11.539, 3.4], [-5.77, -7.693, 3.4], [-9.616, -7.693, 3.4], [-3.846, -7.693, 4.76], [-3.846, -3.846, 4.76], [-3.846, 0.0, 4.76], [-7.693, -7.693, 4.76], [-7.693, -3.846, 4.76], [0.0, 0.0, 4.76], [-3.846, -11.539, 4.76], [-7.693, -11.539, 4.76], [-3.861, -5.771, 6.145], [-3.866, -1.921, 6.152], [-7.7, -13.471, 6.1], [-7.677, -5.772, 6.154], [-7.678, -1.922, 6.161], [-3.852, -13.475, 6.102], [-3.851, -9.61, 6.095], [-7.691, -9.605, 6.096], [-9.619, -9.631, 7.428], [-5.779, -13.455, 7.441], [-5.771, -9.56, 7.442], [-9.622, -13.538, 7.448], [-1.929, -5.784, 7.498], [-1.933, -1.913, 7.507], [-5.762, -5.768, 7.575], [-5.766, -1.927, 7.591], [-9.631, -11.592, 8.711], [-5.79, -11.494, 8.73], [-1.946, -7.747, 8.825], [-5.798, -15.338, 8.842], [-1.956, -3.855, 8.862], [-5.724, -7.728, 8.932], [-9.595, -15.358, 8.966], [-5.744, -3.856, 8.997], [-3.855, -11.482, 10.022], [-7.722, -11.608, 10.034], [-7.739, -7.79, 10.184], [-3.921, -15.285, 10.237], [-7.771, -3.853, 10.258], [-3.768, -7.783, 10.313], [-7.624, -15.303, 10.33], [-3.777, -3.87, 10.361], [-7.759, -9.796, 11.5], [-7.789, -5.877, 11.569], [-3.942, -13.246, 11.529], [-7.847, -1.853, 11.596], [-3.622, -9.789, 11.627], [-3.66, -1.87, 11.69], [-3.637, -5.869, 11.712], [-7.482, -13.292, 11.657], [-5.703, -10.267, 12.614], [-9.571, -12.827, 12.648], [-5.761, -1.751, 12.738], [-5.733, -6.006, 12.761], [-8.476, -3.923, 13.384], [-5.731, -12.672, 13.275], [-8.44, -8.234, 13.351], [-9.569, -10.344, 13.303], [-1.882, -6.16, 13.371], [-4.661, -14.938, 13.394], [-1.955, -1.753, 13.405], [-9.843, -14.968, 13.784], [-6.067, -8.168, 13.803], [-6.002, -3.878, 13.872], [-3.506, -8.194, 14.295], [-3.5, -3.788, 14.331], [-7.348, -15.056, 14.326], [-7.278, -10.717, 14.555], [-3.457, -12.383, 14.544], [-7.261, -1.684, 14.824], [-7.29, -6.051, 14.852], [-5.983, -12.757, 15.917], [-9.806, -10.388, 15.943], [-2.396, -6.067, 15.907], [-2.243, -1.692, 15.974], [-9.746, -14.722, 16.167], [-5.902, -8.388, 16.194], [-5.904, -3.891, 16.276], [-7.238, -10.516, 17.06], [-3.343, -8.286, 16.925], [-7.183, -6.098, 17.31], [-7.188, -14.864, 16.918], [-3.373, -12.608, 17.04], [-3.345, -3.886, 16.942], [-7.232, -1.71, 17.289], [-8.478, -12.654, 17.93], [-4.634, -10.501, 17.927], [-8.508, -8.271, 17.776], [-4.662, -1.654, 17.982], [-4.645, -14.878, 17.83], [-4.647, -6.113, 18.034], [-8.543, -3.909, 17.762], [-9.755, -10.44, 18.655], [-5.838, -8.361, 18.733], [-2.14, -6.095, 18.641], [-9.721, -14.81, 18.702], [-5.907, -12.724, 18.62], [-5.813, -3.883, 18.789], [-2.161, -1.681, 18.639], [-7.208, -10.448, 19.671], [-3.315, -8.305, 19.647], [-7.241, -6.054, 19.79], [-7.19, -14.857, 19.629], [-3.369, -12.692, 19.66], [-3.318, -3.878, 19.638], [-7.215, -1.734, 19.775], [-9.773, -10.499, 21.142], [-5.864, -8.269, 21.194], [-2.11, -6.077, 21.147], [-9.753, -14.875, 21.179], [-5.928, -12.663, 21.125], [-5.855, -3.899, 21.229], [-2.092, -1.671, 21.132], [-7.201, -10.512, 22.151], [-3.32, -8.29, 22.149], [-7.211, -6.093, 22.229], [-7.201, -14.854, 22.122], [-3.392, -12.66, 22.141], [-3.298, -3.884, 22.125], [-7.218, -1.653, 22.209], [-8.483, -12.69, 22.982], [-4.628, -10.479, 23.007], [-8.459, -8.303, 22.899], [-4.632, -1.668, 23.027], [-4.642, -14.858, 22.966], [-4.623, -6.083, 23.088], [-8.465, -3.876, 23.002], [-9.742, -10.516, 23.767], [-5.894, -8.297, 23.762], [-2.08, -6.089, 23.775], [-9.755, -14.847, 23.782], [-5.914, -12.696, 23.782], [-5.904, -3.853, 23.758], [-2.086, -1.665, 23.741], [-7.186, -10.505, 24.757], [-3.184, -8.315, 24.746], [-7.199, -6.129, 24.794], [-7.208, -14.872, 24.747], [-3.352, -12.677, 24.762], [-3.339, -3.88, 24.691], [-7.203, -1.605, 24.793]]}, "structure_relaxed_in_r2scan": {"lattice_angstrom": [[-7.693, 0.0, 0.0], [-3.846, -15.386, 0.0], [4.41, 6.959, 39.938]], "species": ["Ga", "Ga", "Ga", "Ga", "Ga", "Ga", "Ga", "Pt", "Pt", "Pt", "Pt", "Pt", "Pt", "Pt", "Ga", "Ga", "Ga", "Ga", "Ga", "Ga", "Ga", "Pt", "Pt", "Pt", "Si", "Pt", "Si", "Pt", "Si", "Si", "Si", "Pt", "Si", "Pt", "Si", "Si", "Si", "Si", "Si", "Si", "Si", "Si", "Si", "Si", "Si", "Si", "Si", "Si", "Si", "Si", "Si", "Si", "Si", "Si", "Si", "Si", "Si", "Si", "Si", "Si", "Si", "Si", "Si", "Si", "Si", "Si", "Si", "Si", "Si", "Si", "Si", "Si", "Si", "Si", "Si", "Si", "Si", "Si", "Si", "Si", "Si", "Si", "Si", "Si", "Si", "Si", "Si", "Si", "Si", "Si", "Si", "Si", "Si", "Si", "Si", "Si", "Si", "Si", "Si", "Si", "Si", "Si", "Si", "Si", "Si", "Si", "Si", "Si", "Si", "Si", "Si", "Si", "Si", "Si", "Si", "Si", "Si", "Si", "Si", "Si", "Si", "Si", "Si", "Si", "Si", "Si", "Si", "Si", "Si", "Si", "Si", "Si", "Si", "Si", "Si", "Si", "Si", "Si", "Si", "Si", "Si", "Si", "Si", "Si", "Si", "Si", "Si", "Si", "Si", "Si", "Si", "Si", "Si", "Si", "Si", "Si", "Si", "Si", "Si", "Si", "Si", "Si", "Si", "Si", "Si", "Si", "Ga", "Pt", "Si", "Pt", "Pt", "Ga", "Pt", "Pt", "Pt", "Pt", "Ga", "Ga", "Ga", "Ga", "Ga", "Ga", "Ga", "Ga", "Ga", "Ga", "Ga", "Ga", "Ga", "Ga", "Pt", "Pt", "Pt", "Pt", "Pt", "Pt", "Pt", "Ga", "Ga", "Ga", "Ga", "Ga", "Ga", "Ga", "Pt", "Pt", "Pt", "Pt", "Pt", "Pt", "Pt", "Ga", "Ga", "Ga", "Ga", "Ga", "Ga", "Ga", "Ga", "Ga", "Ga", "Ga", "Ga", "Ga", "Ga", "Pt", "Pt", "Pt", "Pt", "Pt", "Pt", "Pt", "Ga", "Ga", "Ga", "Ga", "Ga", "Ga", "Ga", "Pt", "Pt", "Pt", "Pt", "Pt", "Pt", "Pt", "Ga", "Ga", "Ga", "Ga", "Ga", "Ga", "Ga"], "cartesian_positions_angstrom": [[-10.113, -15.447, -13.751], [-6.394, -4.165, -13.666], [-10.289, -10.846, -13.757], [-2.559, -6.358, -13.578], [-6.491, -8.681, -13.759], [-2.45, -2.129, -13.65], [-6.371, -13.027, -13.657], [-7.746, -10.834, -12.817], [-3.849, -4.264, -12.693], [-7.848, -6.813, -12.647], [-3.909, -12.78, -12.695], [-7.62, -15.294, -12.675], [-7.607, -2.087, -12.673], [-4.082, -8.51, -12.652], [-9.05, -13.14, -12.442], [-5.396, -6.354, -12.358], [-9.298, -8.77, -12.38], [-5.066, -2.109, -12.096], [-5.156, -15.199, -12.135], [-5.32, -10.738, -12.277], [-1.652, -3.879, -11.536], [-10.566, -15.048, -11.241], [-6.977, -4.471, -11.113], [-3.172, -10.659, -10.784], [-8.429, -11.392, -10.564], [-3.903, -6.134, -10.335], [-3.351, -0.585, -10.358], [-7.769, -9.086, -10.319], [-7.38, -1.897, -10.227], [-7.872, -6.543, -10.151], [-3.87, -13.018, -10.169], [-7.882, -13.706, -10.177], [-4.213, -8.51, -10.171], [-3.633, -2.883, -10.109], [-5.786, -5.739, -8.982], [-1.698, -1.87, -8.963], [-9.627, -9.666, -8.91], [-5.868, -13.38, -8.906], [-2.062, -5.891, -8.854], [-5.525, -2.007, -8.836], [-5.963, -9.378, -8.814], [-9.718, -13.514, -8.741], [-1.912, -3.874, -7.586], [-5.672, -15.328, -7.527], [-5.789, -11.432, -7.565], [-5.742, -3.895, -7.487], [-2.046, -7.743, -7.448], [-9.609, -11.529, -7.438], [-5.885, -7.56, -7.401], [-5.687, -0.076, -7.463], [-3.765, 0.003, -6.13], [-7.669, -11.521, -6.121], [-7.801, -7.688, -6.091], [0.058, -0.016, -6.117], [-3.884, -11.521, -6.142], [-3.938, -7.691, -6.088], [-3.81, -3.861, -6.141], [-7.697, -3.856, -6.148], [-7.693, -13.462, -4.76], [-7.693, -9.616, -4.76], [-7.693, -5.77, -4.76], [-3.846, -13.462, -4.76], [-3.846, -9.616, -4.76], [-3.846, -5.77, -4.76], [-3.846, -1.923, -4.76], [-7.693, -1.923, -4.76], [-1.923, -1.923, -3.4], [-5.77, -13.462, -3.4], [-5.77, -9.616, -3.4], [-5.77, -1.923, -3.4], [-9.616, -13.462, -3.4], [-9.616, -9.616, -3.4], [-1.923, -5.77, -3.4], [-5.77, -5.77, -3.4], [-1.923, 0.0, -2.04], [-5.77, -11.539, -2.04], [-5.77, -7.693, -2.04], [-5.77, 0.0, -2.04], [-9.616, -11.539, -2.04], [-9.616, -7.693, -2.04], [-1.923, -3.846, -2.04], [-5.77, -3.846, -2.04], [-7.693, -3.846, -0.68], [0.0, 0.0, -0.68], [-3.846, -11.539, -0.68], [-3.846, -3.846, -0.68], [-3.846, 0.0, -0.68], [-7.693, -11.539, -0.68], [-7.693, -7.693, -0.68], [-3.846, -7.693, -0.68], [-7.693, -1.923, 0.68], [-3.846, -13.462, 0.68], [-3.846, -9.616, 0.68], [-3.846, -1.923, 0.68], [-7.693, -13.462, 0.68], [-7.693, -9.616, 0.68], [-7.693, -5.77, 0.68], [-3.846, -5.77, 0.68], [-5.77, -5.77, 2.04], [-5.77, -1.923, 2.04], [-9.616, -13.462, 2.04], [-1.923, -5.77, 2.04], [-1.923, -1.923, 2.04], [-5.77, -13.462, 2.04], [-5.77, -9.616, 2.04], [-9.616, -9.616, 2.04], [-5.77, -3.846, 3.4], [-5.77, 0.0, 3.4], [-9.616, -11.539, 3.4], [-1.923, -3.846, 3.4], [-1.923, 0.0, 3.4], [-5.77, -11.539, 3.4], [-5.77, -7.693, 3.4], [-9.616, -7.693, 3.4], [-3.846, -7.693, 4.76], [-3.846, -3.846, 4.76], [-3.846, 0.0, 4.76], [-7.693, -7.693, 4.76], [-7.693, -3.846, 4.76], [0.0, 0.0, 4.76], [-3.846, -11.539, 4.76], [-7.693, -11.539, 4.76], [-3.859, -5.772, 6.138], [-3.862, -1.919, 6.148], [-7.696, -13.47, 6.102], [-7.677, -5.773, 6.156], [-7.679, -1.92, 6.163], [-3.847, -13.473, 6.106], [-3.846, -9.611, 6.095], [-7.688, -9.607, 6.102], [-9.618, -9.625, 7.435], [-5.774, -13.456, 7.449], [-5.761, -9.563, 7.45], [-9.615, -13.528, 7.458], [-1.934, -5.778, 7.493], [-1.935, -1.912, 7.505], [-5.754, -5.77, 7.568], [-5.758, -1.918, 7.586], [-9.624, -11.583, 8.731], [-5.774, -11.494, 8.747], [-1.956, -7.735, 8.821], [-5.799, -15.342, 8.845], [-1.958, -3.851, 8.856], [-5.721, -7.723, 8.931], [-9.584, -15.355, 8.968], [-5.732, -3.853, 8.977], [-3.842, -11.496, 10.06], [-7.708, -11.588, 10.05], [-7.741, -7.775, 10.168], [-3.911, -15.29, 10.232], [-7.754, -3.846, 10.231], [-3.774, -7.795, 10.324], [-7.621, -15.284, 10.343], [-3.778, -3.863, 10.362], [-7.759, -9.749, 11.514], [-7.799, -5.849, 11.546], [-3.934, -13.29, 11.566], [-7.835, -1.866, 11.573], [-3.636, -9.786, 11.664], [-3.651, -1.859, 11.693], [-3.643, -5.867, 11.706], [-7.478, -13.275, 11.675], [-5.715, -10.299, 12.603], [-9.552, -12.8, 12.64], [-5.743, -1.758, 12.737], [-5.735, -6.004, 12.752], [-8.461, -3.913, 13.418], [-5.726, -12.677, 13.291], [-8.474, -8.209, 13.376], [-9.566, -10.328, 13.312], [-1.883, -6.12, 13.368], [-4.672, -14.933, 13.47], [-1.926, -1.762, 13.38], [-9.842, -14.955, 13.76], [-6.093, -8.178, 13.768], [-5.991, -3.875, 13.867], [-3.53, -8.164, 14.275], [-3.471, -3.864, 14.251], [-7.333, -14.994, 14.268], [-7.302, -10.812, 14.554], [-3.488, -12.219, 14.527], [-7.308, -1.653, 14.84], [-7.302, -6.059, 14.86], [-5.98, -12.792, 15.918], [-9.781, -10.343, 15.947], [-2.461, -6.089, 15.878], [-2.409, -1.71, 15.898], [-9.746, -14.614, 16.144], [-5.905, -8.452, 16.172], [-6.0, -3.899, 16.294], [-7.248, -10.524, 17.063], [-3.357, -8.279, 16.916], [-7.183, -6.087, 17.304], [-7.232, -14.884, 16.898], [-3.365, -12.551, 17.016], [-3.425, -3.91, 16.873], [-7.22, -1.733, 17.297], [-8.472, -12.649, 17.915], [-4.635, -10.5, 17.924], [-8.512, -8.263, 17.78], [-4.666, -1.641, 17.943], [-4.648, -14.905, 17.826], [-4.632, -6.109, 18.017], [-8.6, -3.898, 17.728], [-9.726, -10.428, 18.668], [-5.803, -8.349, 18.709], [-2.114, -6.077, 18.603], [-9.712, -14.795, 18.689], [-5.863, -12.752, 18.598], [-5.736, -3.874, 18.782], [-2.164, -1.692, 18.565], [-7.197, -10.452, 19.671], [-3.31, -8.307, 19.64], [-7.198, -6.068, 19.778], [-7.193, -14.844, 19.612], [-3.36, -12.692, 19.663], [-3.29, -3.875, 19.616], [-7.146, -1.72, 19.772], [-9.796, -10.492, 21.15], [-5.889, -8.284, 21.174], [-2.105, -6.094, 21.116], [-9.77, -14.852, 21.179], [-5.947, -12.678, 21.116], [-5.847, -3.905, 21.207], [-2.094, -1.658, 21.076], [-7.212, -10.529, 22.155], [-3.361, -8.29, 22.144], [-7.22, -6.09, 22.223], [-7.249, -14.859, 22.107], [-3.441, -12.66, 22.162], [-3.286, -3.906, 22.108], [-7.238, -1.64, 22.209], [-8.487, -12.682, 22.935], [-4.636, -10.499, 22.952], [-8.454, -8.306, 22.906], [-4.622, -1.649, 22.993], [-4.65, -14.874, 22.953], [-4.602, -6.082, 22.987], [-8.444, -3.882, 22.932], [-9.719, -10.472, 23.771], [-5.87, -8.302, 23.747], [-2.038, -6.112, 23.767], [-9.735, -14.817, 23.8], [-5.924, -12.765, 23.804], [-5.854, -3.823, 23.713], [-2.083, -1.674, 23.68], [-7.189, -10.525, 24.748], [-3.201, -8.302, 24.746], [-7.15, -6.168, 24.779], [-7.219, -14.864, 24.788], [-3.284, -12.671, 24.77], [-3.312, -3.9, 24.654], [-7.178, -1.58, 24.782]]}}, {"contact_face": "(10-10)", "contact_strains_percent": [4.3, -4.4], "area_angstrom2": 88.8, "formula": "Ga44Pt35Si116", "electron_barrier_eV": 0.76, "hole_barrier_eV": 0.36, "interface_energy_J_per_m2": 0.67, "k_mesh": [4, 4, 1], "largest_force_eV_per_angstrom": 0.044, "relaxation_settled": true, "thickest_mixed_layer_angstrom": 1.6, "contact_atoms": 79, "contact_atoms_over_3.6_angstrom_from_the_semiconductors": 45, "structure_from_the_learned_potential": {"lattice_angstrom": [[3.846, 7.693, 0.0], [-7.693, 7.693, 0.0], [1.98, 0.967, 40.874]], "species": ["Ga", "Ga", "Ga", "Ga", "Ga", "Pt", "Ga", "Ga", "Ga", "Pt", "Pt", "Pt", "Ga", "Ga", "Pt", "Pt", "Pt", "Si", "Ga", "Ga", "Pt", "Pt", "Si", "Si", "Si", "Si", "Si", "Si", "Si", "Si", "Si", "Si", "Si", "Si", "Si", "Si", "Si", "Si", "Si", "Si", "Si", "Si", "Si", "Si", "Si", "Si", "Si", "Si", "Si", "Si", "Si", "Si", "Si", "Si", "Si", "Si", "Si", "Si", "Si", "Si", "Si", "Si", "Si", "Si", "Si", "Si", "Si", "Si", "Si", "Si", "Si", "Si", "Si", "Si", "Si", "Si", "Si", "Si", "Si", "Si", "Si", "Si", "Si", "Si", "Si", "Si", "Si", "Si", "Si", "Si", "Si", "Si", "Si", "Si", "Si", "Si", "Si", "Si", "Si", "Si", "Si", "Si", "Si", "Si", "Si", "Si", "Si", "Si", "Si", "Si", "Si", "Si", "Si", "Si", "Si", "Si", "Si", "Si", "Si", "Si", "Si", "Si", "Si", "Si", "Si", "Si", "Si", "Si", "Si", "Si", "Si", "Pt", "Si", "Si", "Si", "Si", "Pt", "Si", "Ga", "Pt", "Si", "Pt", "Pt", "Pt", "Pt", "Ga", "Ga", "Ga", "Ga", "Pt", "Ga", "Pt", "Ga", "Pt", "Ga", "Ga", "Ga", "Ga", "Ga", "Ga", "Ga", "Ga", "Ga", "Pt", "Pt", "Pt", "Pt", "Pt", "Pt", "Pt", "Pt", "Ga", "Ga", "Ga", "Ga", "Ga", "Ga", "Ga", "Ga", "Ga", "Ga", "Ga", "Ga", "Pt", "Pt", "Pt", "Pt", "Pt", "Pt", "Pt", "Pt", "Ga", "Ga", "Ga", "Ga"], "cartesian_positions_angstrom": [[2.814, 7.571, -16.956], [-1.924, 9.544, -16.757], [1.47, 3.632, -16.834], [-4.075, 5.632, -16.71], [-1.431, 3.35, -15.941], [0.717, 1.483, -15.905], [-0.193, 5.625, -15.703], [-4.585, 8.148, -15.664], [-3.125, 11.964, -15.634], [-0.073, 11.03, -15.507], [-1.86, 7.386, -15.402], [2.322, 5.518, -15.399], [-3.509, 14.667, -14.69], [0.265, 8.689, -14.59], [-5.215, 5.824, -14.386], [-2.649, 9.848, -14.334], [0.656, 3.613, -13.944], [-0.652, 1.602, -13.944], [-2.79, 5.578, -13.896], [-5.094, 9.761, -13.71], [-2.097, 3.383, -13.16], [2.007, 7.48, -13.074], [2.185, 5.098, -12.999], [-1.929, 11.644, -12.946], [-1.975, 7.961, -12.952], [-5.594, 7.537, -12.712], [-0.259, 3.822, -11.721], [0.049, 7.687, -11.706], [-3.826, 15.348, -11.549], [0.014, 11.456, -11.606], [-3.844, 11.766, -11.582], [-3.722, 7.672, -11.4], [-0.057, 5.76, -10.33], [0.004, 1.955, -10.272], [-0.002, 9.556, -10.23], [-3.868, 9.733, -10.247], [-3.796, 5.686, -10.172], [-3.804, 13.524, -10.075], [1.865, 5.768, -8.889], [1.932, 9.601, -8.877], [-5.782, 9.653, -8.873], [-1.932, 9.643, -8.87], [-1.887, 5.732, -8.832], [-5.71, 5.78, -8.789], [1.905, 7.685, -7.504], [-1.933, 7.697, -7.51], [1.908, 3.865, -7.494], [-5.753, 7.729, -7.481], [-1.904, 3.814, -7.479], [-1.907, 11.535, -7.462], [3.84, 7.69, -6.136], [0.005, 3.842, -6.112], [-0.011, 7.7, -6.131], [0.017, 11.535, -6.115], [-3.838, 7.7, -6.12], [-3.852, 11.542, -6.128], [0.0, 1.923, -4.76], [0.0, 5.77, -4.76], [0.0, 9.616, -4.76], [-3.846, 5.77, -4.76], [-3.846, 9.616, -4.76], [-3.846, 13.462, -4.76], [-1.923, 13.462, -3.4], [-5.77, 9.616, -3.4], [1.923, 5.77, -3.4], [1.923, 9.616, -3.4], [-1.923, 5.77, -3.4], [-1.923, 9.616, -3.4], [-5.77, 7.693, -2.04], [-5.77, 11.539, -2.04], [1.923, 7.693, -2.04], [-1.923, 3.846, -2.04], [-1.923, 7.693, -2.04], [-1.923, 11.539, -2.04], [0.0, 11.539, -0.68], [-3.846, 7.693, -0.68], [-3.846, 11.539, -0.68], [3.846, 7.693, -0.68], [0.0, 3.846, -0.68], [0.0, 7.693, -0.68], [-3.846, 5.77, 0.68], [-3.846, 9.616, 0.68], [-3.846, 13.462, 0.68], [0.0, 1.923, 0.68], [0.0, 5.77, 0.68], [0.0, 9.616, 0.68], [1.923, 9.616, 2.04], [-1.923, 5.77, 2.04], [-1.923, 9.616, 2.04], [-1.923, 13.462, 2.04], [-5.77, 9.616, 2.04], [1.923, 5.77, 2.04], [-1.923, 3.846, 3.4], [-1.923, 7.693, 3.4], [-1.923, 11.539, 3.4], [-5.77, 7.693, 3.4], [-5.77, 11.539, 3.4], [1.923, 7.693, 3.4], [3.846, 7.693, 4.76], [0.0, 3.846, 4.76], [0.0, 7.693, 4.76], [0.0, 11.539, 4.76], [-3.846, 7.693, 4.76], [-3.846, 11.539, 4.76], [-0.005, 1.926, 6.121], [0.021, 5.772, 6.127], [-0.018, 9.618, 6.142], [-3.827, 5.772, 6.126], [-3.879, 9.602, 6.131], [-3.841, 13.463, 6.102], [-5.771, 5.785, 7.456], [-1.967, 9.565, 7.5], [-1.917, 1.955, 7.487], [-1.897, 5.759, 7.497], [1.955, 5.772, 7.487], [-5.8, 9.611, 7.52], [-2.019, 11.538, 8.765], [-5.78, 7.668, 8.88], [2.008, 7.718, 8.819], [-1.894, 7.639, 8.914], [-1.909, 3.862, 8.896], [1.893, 3.861, 8.88], [-0.107, 11.462, 10.068], [-3.864, 7.582, 10.243], [0.13, 7.631, 10.192], [-3.875, 11.631, 10.235], [-7.686, 7.696, 10.296], [0.003, 3.929, 10.336], [-4.235, 5.579, 11.49], [0.179, 9.599, 11.464], [-3.726, 9.59, 11.49], [-4.531, 13.505, 11.649], [0.282, 1.998, 11.636], [0.286, 5.848, 11.746], [-2.429, 13.206, 12.758], [-1.738, 8.983, 12.715], [-1.823, 2.564, 12.813], [-2.517, 4.884, 12.937], [2.494, 7.791, 13.059], [-5.49, 9.595, 13.047], [-4.88, 11.772, 13.265], [-5.955, 7.288, 14.315], [-1.203, 6.772, 13.503], [-2.712, 11.012, 13.858], [1.329, 5.676, 14.005], [-3.537, 7.188, 14.367], [-0.184, 10.58, 14.093], [0.025, 1.922, 14.548], [-0.551, 4.321, 14.98], [-3.084, 4.872, 15.369], [-1.893, 12.803, 15.499], [-1.682, 8.869, 15.43], [0.584, 7.645, 15.486], [3.073, 7.389, 15.543], [-4.212, 9.668, 15.427], [-5.032, 12.556, 16.279], [-1.976, 6.682, 16.733], [-6.404, 8.388, 16.623], [0.065, 10.496, 16.759], [2.179, 7.417, 17.908], [0.178, 3.379, 17.592], [-4.534, 5.416, 18.105], [-2.678, 9.33, 17.842], [-0.207, 8.185, 17.917], [-2.046, 4.372, 17.963], [-3.027, 13.796, 17.624], [-5.102, 10.286, 17.693], [0.265, 1.135, 19.044], [2.192, 5.093, 19.004], [-2.696, 7.022, 19.157], [-0.761, 10.784, 19.189], [-2.079, 2.086, 19.154], [-0.183, 5.829, 19.135], [-4.957, 7.984, 19.055], [-3.115, 11.655, 19.041], [-2.78, 4.657, 20.376], [-0.861, 8.458, 20.379], [-5.858, 10.564, 20.253], [-3.887, 14.308, 20.24], [-0.721, 1.54, 21.552], [1.232, 5.456, 21.583], [-3.572, 7.306, 21.577], [-1.702, 11.063, 21.585], [0.778, 10.113, 21.597], [-1.163, 6.21, 21.611], [-5.909, 8.203, 21.439], [-4.018, 12.0, 21.512], [1.07, 3.104, 22.673], [3.144, 6.924, 22.756], [-1.565, 8.777, 22.891], [-3.69, 5.026, 22.866], [-1.249, 3.929, 22.878], [0.831, 7.856, 22.941], [-3.99, 9.677, 22.663], [-5.965, 5.929, 22.578]]}, "structure_relaxed_in_r2scan": {"lattice_angstrom": [[3.846, 7.693, 0.0], [-7.693, 7.693, 0.0], [1.968, 0.972, 40.871]], "species": ["Ga", "Ga", "Ga", "Ga", "Ga", "Pt", "Ga", "Ga", "Ga", "Pt", "Pt", "Pt", "Ga", "Ga", "Pt", "Pt", "Pt", "Si", "Ga", "Ga", "Pt", "Pt", "Si", "Si", "Si", "Si", "Si", "Si", "Si", "Si", "Si", "Si", "Si", "Si", "Si", "Si", "Si", "Si", "Si", "Si", "Si", "Si", "Si", "Si", "Si", "Si", "Si", "Si", "Si", "Si", "Si", "Si", "Si", "Si", "Si", "Si", "Si", "Si", "Si", "Si", "Si", "Si", "Si", "Si", "Si", "Si", "Si", "Si", "Si", "Si", "Si", "Si", "Si", "Si", "Si", "Si", "Si", "Si", "Si", "Si", "Si", "Si", "Si", "Si", "Si", "Si", "Si", "Si", "Si", "Si", "Si", "Si", "Si", "Si", "Si", "Si", "Si", "Si", "Si", "Si", "Si", "Si", "Si", "Si", "Si", "Si", "Si", "Si", "Si", "Si", "Si", "Si", "Si", "Si", "Si", "Si", "Si", "Si", "Si", "Si", "Si", "Si", "Si", "Si", "Si", "Si", "Si", "Si", "Si", "Si", "Si", "Pt", "Si", "Si", "Si", "Si", "Pt", "Si", "Ga", "Pt", "Si", "Pt", "Pt", "Pt", "Pt", "Ga", "Ga", "Ga", "Ga", "Pt", "Ga", "Pt", "Ga", "Pt", "Ga", "Ga", "Ga", "Ga", "Ga", "Ga", "Ga", "Ga", "Ga", "Pt", "Pt", "Pt", "Pt", "Pt", "Pt", "Pt", "Pt", "Ga", "Ga", "Ga", "Ga", "Ga", "Ga", "Ga", "Ga", "Ga", "Ga", "Ga", "Ga", "Pt", "Pt", "Pt", "Pt", "Pt", "Pt", "Pt", "Pt", "Ga", "Ga", "Ga", "Ga"], "cartesian_positions_angstrom": [[2.83, 7.543, -16.944], [-1.922, 9.518, -16.789], [1.41, 3.609, -16.829], [-4.035, 5.643, -16.694], [-1.422, 3.379, -15.949], [0.69, 1.432, -15.883], [-0.172, 5.649, -15.718], [-4.564, 8.174, -15.698], [-3.12, 11.964, -15.648], [-0.073, 11.032, -15.534], [-1.854, 7.393, -15.378], [2.32, 5.465, -15.355], [-3.536, 14.628, -14.675], [0.256, 8.717, -14.562], [-5.216, 5.814, -14.366], [-2.6, 9.876, -14.348], [0.642, 3.567, -13.924], [-0.76, 1.604, -13.987], [-2.772, 5.616, -13.874], [-5.073, 9.744, -13.719], [-2.111, 3.422, -13.137], [2.012, 7.428, -13.077], [2.155, 5.048, -12.952], [-1.938, 11.648, -12.913], [-1.966, 8.013, -12.93], [-5.575, 7.517, -12.696], [-0.27, 3.806, -11.701], [0.052, 7.68, -11.696], [-3.809, 15.345, -11.55], [-0.007, 11.465, -11.578], [-3.844, 11.753, -11.556], [-3.71, 7.648, -11.379], [-0.057, 5.754, -10.321], [0.001, 1.938, -10.263], [0.008, 9.548, -10.223], [-3.868, 9.716, -10.236], [-3.794, 5.67, -10.139], [-3.803, 13.525, -10.071], [1.868, 5.776, -8.883], [1.934, 9.6, -8.864], [-5.784, 9.644, -8.867], [-1.928, 9.64, -8.868], [-1.879, 5.728, -8.816], [-5.715, 5.78, -8.776], [1.902, 7.685, -7.496], [-1.935, 7.697, -7.505], [1.914, 3.863, -7.497], [-5.756, 7.726, -7.474], [-1.899, 3.813, -7.47], [-1.903, 11.531, -7.458], [3.839, 7.69, -6.133], [0.012, 3.84, -6.112], [-0.013, 7.702, -6.128], [0.02, 11.534, -6.112], [-3.84, 7.7, -6.116], [-3.849, 11.541, -6.128], [0.0, 1.923, -4.76], [0.0, 5.77, -4.76], [0.0, 9.616, -4.76], [-3.846, 5.77, -4.76], [-3.846, 9.616, -4.76], [-3.846, 13.462, -4.76], [-1.923, 13.462, -3.4], [-5.77, 9.616, -3.4], [1.923, 5.77, -3.4], [1.923, 9.616, -3.4], [-1.923, 5.77, -3.4], [-1.923, 9.616, -3.4], [-5.77, 7.693, -2.04], [-5.77, 11.539, -2.04], [1.923, 7.693, -2.04], [-1.923, 3.846, -2.04], [-1.923, 7.693, -2.04], [-1.923, 11.539, -2.04], [0.0, 11.539, -0.68], [-3.846, 7.693, -0.68], [-3.846, 11.539, -0.68], [3.846, 7.693, -0.68], [0.0, 3.846, -0.68], [0.0, 7.693, -0.68], [-3.846, 5.77, 0.68], [-3.846, 9.616, 0.68], [-3.846, 13.462, 0.68], [0.0, 1.923, 0.68], [0.0, 5.77, 0.68], [0.0, 9.616, 0.68], [1.923, 9.616, 2.04], [-1.923, 5.77, 2.04], [-1.923, 9.616, 2.04], [-1.923, 13.462, 2.04], [-5.77, 9.616, 2.04], [1.923, 5.77, 2.04], [-1.923, 3.846, 3.4], [-1.923, 7.693, 3.4], [-1.923, 11.539, 3.4], [-5.77, 7.693, 3.4], [-5.77, 11.539, 3.4], [1.923, 7.693, 3.4], [3.846, 7.693, 4.76], [0.0, 3.846, 4.76], [0.0, 7.693, 4.76], [0.0, 11.539, 4.76], [-3.846, 7.693, 4.76], [-3.846, 11.539, 4.76], [-0.002, 1.926, 6.125], [0.028, 5.772, 6.13], [-0.016, 9.618, 6.141], [-3.823, 5.775, 6.121], [-3.881, 9.604, 6.13], [-3.834, 13.466, 6.1], [-5.763, 5.795, 7.45], [-1.968, 9.566, 7.491], [-1.916, 1.949, 7.489], [-1.896, 5.764, 7.493], [1.966, 5.773, 7.483], [-5.797, 9.622, 7.526], [-2.02, 11.543, 8.738], [-5.769, 7.681, 8.878], [2.016, 7.708, 8.821], [-1.879, 7.649, 8.91], [-1.915, 3.865, 8.879], [1.907, 3.879, 8.889], [-0.118, 11.476, 10.041], [-3.85, 7.58, 10.241], [0.133, 7.632, 10.196], [-3.839, 11.619, 10.232], [-7.663, 7.692, 10.294], [-0.014, 3.965, 10.319], [-4.227, 5.588, 11.47], [0.138, 9.608, 11.436], [-3.703, 9.603, 11.487], [-4.419, 13.48, 11.65], [0.221, 2.007, 11.58], [0.085, 5.866, 11.783], [-2.371, 13.195, 12.775], [-1.73, 8.976, 12.754], [-1.854, 2.54, 12.781], [-2.496, 4.858, 12.861], [2.389, 7.758, 12.975], [-5.543, 9.547, 12.948], [-4.906, 11.712, 13.204], [-6.026, 7.327, 14.296], [-1.284, 6.769, 13.562], [-2.731, 11.029, 13.903], [1.306, 5.645, 13.911], [-3.613, 7.187, 14.403], [-0.217, 10.653, 14.045], [-0.026, 1.841, 14.455], [-0.554, 4.248, 14.929], [-3.062, 4.881, 15.332], [-1.865, 12.836, 15.49], [-1.644, 8.899, 15.425], [0.553, 7.601, 15.423], [3.019, 7.337, 15.512], [-4.24, 9.639, 15.409], [-4.998, 12.48, 16.16], [-1.986, 6.683, 16.729], [-6.501, 8.446, 16.613], [0.05, 10.503, 16.719], [2.195, 7.362, 17.902], [0.177, 3.376, 17.629], [-4.54, 5.427, 18.071], [-2.674, 9.331, 17.806], [-0.175, 8.169, 17.83], [-2.054, 4.356, 17.939], [-3.044, 13.776, 17.537], [-5.12, 10.309, 17.669], [0.239, 1.095, 19.037], [2.197, 5.098, 19.05], [-2.729, 7.016, 19.145], [-0.745, 10.797, 19.156], [-2.086, 2.072, 19.128], [-0.193, 5.844, 19.076], [-4.978, 7.998, 19.037], [-3.123, 11.652, 18.993], [-2.766, 4.649, 20.367], [-0.877, 8.484, 20.316], [-5.805, 10.532, 20.248], [-3.904, 14.317, 20.263], [-0.691, 1.546, 21.543], [1.256, 5.438, 21.542], [-3.551, 7.295, 21.594], [-1.655, 11.032, 21.577], [0.807, 10.101, 21.568], [-1.14, 6.232, 21.534], [-5.89, 8.192, 21.448], [-3.951, 11.988, 21.506], [1.1, 3.114, 22.668], [3.181, 6.93, 22.783], [-1.564, 8.753, 22.889], [-3.65, 5.032, 22.921], [-1.223, 3.976, 22.821], [0.846, 7.853, 22.89], [-3.988, 9.691, 22.673], [-5.938, 5.897, 22.531]]}}, {"contact_face": "(01-11)", "contact_strains_percent": [-4.5, -5.0], "area_angstrom2": 74.0, "formula": "Ga39Pt32Si81", "electron_barrier_eV": 0.57, "hole_barrier_eV": 0.55, "interface_energy_J_per_m2": 0.42, "rough_electron_barriers_at_the_semiconductors_upper_and_lower_faces_from_the_field_in_its_middle_eV": [0.51, 0.62], "k_mesh": [4, 4, 1], "largest_force_eV_per_angstrom": 0.095, "relaxation_settled": true, "thickest_mixed_layer_angstrom": 2.0, "contact_atoms": 71, "contact_atoms_over_3.6_angstrom_from_the_semiconductors": 45, "structure_from_the_learned_potential": {"lattice_angstrom": [[3.846, 7.693, 0.0], [-7.693, 3.846, 0.0], [-1.398, 4.734, 37.108]], "species": ["Pt", "Pt", "Pt", "Ga", "Ga", "Ga", "Ga", "Ga", "Ga", "Pt", "Pt", "Ga", "Ga", "Pt", "Ga", "Pt", "Pt", "Si", "Pt", "Si", "Si", "Si", "Si", "Pt", "Si", "Si", "Si", "Si", "Si", "Si", "Si", "Si", "Si", "Si", "Si", "Si", "Si", "Si", "Si", "Si", "Si", "Si", "Si", "Si", "Si", "Si", "Si", "Si", "Si", "Si", "Si", "Si", "Si", "Si", "Si", "Si", "Si", "Si", "Si", "Si", "Si", "Si", "Si", "Si", "Si", "Si", "Si", "Si", "Si", "Si", "Si", "Si", "Si", "Si", "Si", "Si", "Si", "Si", "Si", "Si", "Si", "Si", "Si", "Si", "Si", "Si", "Si", "Si", "Si", "Si", "Si", "Si", "Si", "Si", "Pt", "Si", "Si", "Si", "Si", "Pt", "Si", "Pt", "Si", "Pt", "Pt", "Ga", "Ga", "Ga", "Pt", "Pt", "Ga", "Ga", "Ga", "Ga", "Ga", "Ga", "Pt", "Pt", "Pt", "Ga", "Ga", "Ga", "Pt", "Pt", "Pt", "Ga", "Ga", "Ga", "Ga", "Ga", "Ga", "Pt", "Pt", "Pt", "Ga", "Ga", "Ga", "Pt", "Pt", "Pt", "Ga", "Ga", "Ga", "Ga", "Ga", "Ga", "Pt", "Pt", "Pt", "Ga", "Ga", "Ga"], "cartesian_positions_angstrom": [[1.419, 5.72, -14.704], [-6.18, 3.162, -14.522], [-2.451, 4.413, -14.802], [-4.777, 5.243, -14.38], [-0.959, 6.396, -14.291], [2.986, 7.75, -14.187], [-1.698, 8.72, -13.148], [-5.377, 7.062, -12.79], [-1.602, 2.123, -12.758], [-4.155, 9.277, -12.743], [-3.951, 2.93, -12.504], [1.196, 6.468, -12.243], [-2.288, 4.85, -12.331], [0.092, 3.902, -11.944], [-5.895, 4.36, -11.96], [3.202, 7.871, -11.397], [-1.13, 7.03, -11.382], [-3.409, 7.727, -11.142], [-3.857, 5.548, -10.505], [-0.288, 9.204, -10.613], [0.218, 2.144, -10.34], [-3.904, 9.78, -10.106], [0.085, 5.399, -10.032], [-1.544, 3.55, -9.593], [-2.042, 1.204, -9.596], [-2.082, 5.892, -8.956], [-5.612, 5.762, -8.921], [-1.885, 9.667, -8.912], [1.958, 5.634, -8.69], [1.896, 7.661, -7.555], [-1.938, 7.748, -7.527], [-5.752, 3.868, -7.536], [-5.735, 7.569, -7.418], [-1.944, 3.982, -7.374], [-0.009, 7.699, -6.16], [-3.882, 3.844, -6.114], [-3.817, 7.685, -6.103], [-7.699, 3.862, -6.176], [0.007, 3.842, -6.1], [0.0, 9.616, -4.76], [-3.846, 5.77, -4.76], [-3.846, 9.616, -4.76], [0.0, 1.923, -4.76], [0.0, 5.77, -4.76], [1.923, 5.77, -3.4], [-1.923, 1.923, -3.4], [-1.923, 5.77, -3.4], [-1.923, 9.616, -3.4], [-5.77, 5.77, -3.4], [1.923, 7.693, -2.04], [-1.923, 3.846, -2.04], [-1.923, 7.693, -2.04], [-5.77, 3.846, -2.04], [-5.77, 7.693, -2.04], [-3.846, 7.693, -0.68], [-7.693, 3.846, -0.68], [0.0, 3.846, -0.68], [0.0, 7.693, -0.68], [-3.846, 3.846, -0.68], [-3.846, 9.616, 0.68], [0.0, 1.923, 0.68], [0.0, 5.77, 0.68], [0.0, 9.616, 0.68], [-3.846, 5.77, 0.68], [-1.923, 5.77, 2.04], [-1.923, 9.616, 2.04], [-5.77, 5.77, 2.04], [1.923, 5.77, 2.04], [-1.923, 1.923, 2.04], [-1.923, 7.693, 3.4], [-5.77, 3.846, 3.4], [-5.77, 7.693, 3.4], [1.923, 7.693, 3.4], [-1.923, 3.846, 3.4], [0.0, 3.846, 4.76], [0.0, 7.693, 4.76], [-3.846, 3.846, 4.76], [-3.846, 7.693, 4.76], [-3.846, 11.539, 4.76], [-0.044, 5.76, 6.132], [0.061, 9.626, 6.092], [-3.85, 5.773, 6.172], [-3.869, 9.618, 6.102], [0.033, 1.913, 6.136], [-1.884, 9.413, 7.318], [1.882, 5.872, 7.459], [-1.88, 1.896, 7.469], [-5.769, 5.902, 7.559], [-1.947, 5.647, 7.564], [1.833, 4.02, 8.834], [-2.014, 3.708, 8.926], [1.813, 7.737, 8.88], [-1.73, 7.599, 8.822], [-5.767, 4.601, 9.521], [-2.209, 9.944, 9.607], [-3.822, 7.991, 10.0], [-3.818, 2.936, 10.289], [-0.076, 3.817, 10.26], [-4.074, 11.369, 10.356], [0.067, 8.109, 10.444], [-0.883, 5.982, 11.174], [0.596, 1.785, 11.5], [-4.652, 5.045, 11.557], [-3.08, 6.706, 11.94], [-3.943, 9.566, 11.874], [-1.856, 1.638, 12.169], [-1.531, 8.633, 12.407], [-5.302, 7.509, 12.64], [-3.968, 3.086, 12.723], [0.05, 4.348, 12.729], [1.396, 6.6, 12.355], [-6.432, 3.672, 13.146], [-2.325, 4.91, 13.439], [0.622, 2.027, 14.429], [0.829, 8.124, 14.385], [-3.146, 7.19, 14.621], [-1.783, 2.673, 14.626], [-1.492, 9.108, 14.862], [-5.59, 7.801, 15.114], [-0.19, 4.865, 15.218], [-4.183, 9.83, 14.6], [-4.053, 3.445, 15.428], [-2.454, 5.277, 16.119], [1.469, 6.514, 16.184], [-6.549, 3.844, 15.868], [-4.986, 5.938, 16.52], [-0.959, 7.346, 16.527], [-1.119, 0.986, 16.448], [2.11, 4.486, 17.681], [-1.902, 9.63, 17.482], [-1.822, 3.233, 17.57], [-0.354, 5.24, 18.152], [-4.188, 10.446, 18.164], [-4.257, 3.998, 18.004], [-2.72, 5.89, 18.709], [1.129, 7.24, 18.649], [-6.587, 4.687, 18.62], [-5.051, 6.543, 19.311], [-1.258, 7.867, 19.083], [-1.24, 1.532, 19.232], [0.28, 3.523, 19.783], [-3.575, 8.639, 19.736], [-3.753, 2.25, 19.692], [-0.506, 5.776, 20.816], [3.26, 7.117, 20.74], [-4.348, 4.563, 20.84], [-2.821, 6.642, 21.29], [0.774, 7.935, 21.126], [-6.798, 5.315, 21.28], [-5.197, 7.081, 22.058], [-1.356, 8.317, 22.548], [-1.463, 2.058, 21.87]]}, "structure_relaxed_in_r2scan": {"lattice_angstrom": [[3.846, 7.693, 0.0], [-7.693, 3.846, 0.0], [-1.431, 4.738, 37.126]], "species": ["Pt", "Pt", "Pt", "Ga", "Ga", "Ga", "Ga", "Ga", "Ga", "Pt", "Pt", "Ga", "Ga", "Pt", "Ga", "Pt", "Pt", "Si", "Pt", "Si", "Si", "Si", "Si", "Pt", "Si", "Si", "Si", "Si", "Si", "Si", "Si", "Si", "Si", "Si", "Si", "Si", "Si", "Si", "Si", "Si", "Si", "Si", "Si", "Si", "Si", "Si", "Si", "Si", "Si", "Si", "Si", "Si", "Si", "Si", "Si", "Si", "Si", "Si", "Si", "Si", "Si", "Si", "Si", "Si", "Si", "Si", "Si", "Si", "Si", "Si", "Si", "Si", "Si", "Si", "Si", "Si", "Si", "Si", "Si", "Si", "Si", "Si", "Si", "Si", "Si", "Si", "Si", "Si", "Si", "Si", "Si", "Si", "Si", "Si", "Pt", "Si", "Si", "Si", "Si", "Pt", "Si", "Pt", "Si", "Pt", "Pt", "Ga", "Ga", "Ga", "Pt", "Pt", "Ga", "Ga", "Ga", "Ga", "Ga", "Ga", "Pt", "Pt", "Pt", "Ga", "Ga", "Ga", "Pt", "Pt", "Pt", "Ga", "Ga", "Ga", "Ga", "Ga", "Ga", "Pt", "Pt", "Pt", "Ga", "Ga", "Ga", "Pt", "Pt", "Pt", "Ga", "Ga", "Ga", "Ga", "Ga", "Ga", "Pt", "Pt", "Pt", "Ga", "Ga", "Ga"], "cartesian_positions_angstrom": [[1.457, 5.725, -14.706], [-6.202, 3.161, -14.532], [-2.453, 4.395, -14.746], [-4.799, 5.235, -14.384], [-0.927, 6.362, -14.305], [2.983, 7.757, -14.189], [-1.698, 8.69, -13.211], [-5.376, 7.02, -12.714], [-1.605, 2.149, -12.821], [-4.163, 9.236, -12.753], [-3.964, 2.889, -12.548], [1.22, 6.475, -12.24], [-2.349, 4.854, -12.282], [0.076, 3.922, -11.915], [-5.836, 4.389, -11.92], [3.218, 7.885, -11.433], [-1.12, 7.005, -11.425], [-3.355, 7.76, -11.118], [-3.861, 5.616, -10.449], [-0.29, 9.167, -10.632], [0.242, 2.136, -10.343], [-3.909, 9.806, -10.104], [0.075, 5.426, -10.014], [-1.515, 3.545, -9.573], [-2.041, 1.21, -9.602], [-2.067, 5.886, -8.907], [-5.633, 5.762, -8.885], [-1.88, 9.668, -8.936], [1.964, 5.635, -8.696], [1.897, 7.664, -7.558], [-1.923, 7.764, -7.509], [-5.77, 3.852, -7.527], [-5.741, 7.574, -7.412], [-1.952, 3.984, -7.357], [0.004, 7.703, -6.153], [-3.897, 3.841, -6.109], [-3.814, 7.688, -6.102], [-7.708, 3.854, -6.169], [0.012, 3.84, -6.094], [0.0, 9.616, -4.76], [-3.846, 5.77, -4.76], [-3.846, 9.616, -4.76], [0.0, 1.923, -4.76], [0.0, 5.77, -4.76], [1.923, 5.77, -3.4], [-1.923, 1.923, -3.4], [-1.923, 5.77, -3.4], [-1.923, 9.616, -3.4], [-5.77, 5.77, -3.4], [1.923, 7.693, -2.04], [-1.923, 3.846, -2.04], [-1.923, 7.693, -2.04], [-5.77, 3.846, -2.04], [-5.77, 7.693, -2.04], [-3.846, 7.693, -0.68], [-7.693, 3.846, -0.68], [0.0, 3.846, -0.68], [0.0, 7.693, -0.68], [-3.846, 3.846, -0.68], [-3.846, 9.616, 0.68], [0.0, 1.923, 0.68], [0.0, 5.77, 0.68], [0.0, 9.616, 0.68], [-3.846, 5.77, 0.68], [-1.923, 5.77, 2.04], [-1.923, 9.616, 2.04], [-5.77, 5.77, 2.04], [1.923, 5.77, 2.04], [-1.923, 1.923, 2.04], [-1.923, 7.693, 3.4], [-5.77, 3.846, 3.4], [-5.77, 7.693, 3.4], [1.923, 7.693, 3.4], [-1.923, 3.846, 3.4], [0.0, 3.846, 4.76], [0.0, 7.693, 4.76], [-3.846, 3.846, 4.76], [-3.846, 7.693, 4.76], [-3.846, 11.539, 4.76], [-0.036, 5.76, 6.137], [0.076, 9.64, 6.089], [-3.85, 5.772, 6.169], [-3.871, 9.625, 6.093], [0.044, 1.917, 6.137], [-1.882, 9.449, 7.286], [1.897, 5.864, 7.462], [-1.865, 1.913, 7.466], [-5.756, 5.896, 7.569], [-1.952, 5.654, 7.562], [1.846, 4.014, 8.853], [-2.006, 3.721, 8.953], [1.807, 7.741, 8.842], [-1.701, 7.646, 8.747], [-5.753, 4.576, 9.529], [-2.235, 9.926, 9.592], [-3.802, 7.964, 10.008], [-3.816, 2.875, 10.276], [-0.046, 3.774, 10.29], [-4.103, 11.342, 10.313], [0.04, 8.07, 10.388], [-0.886, 5.949, 11.225], [0.604, 1.72, 11.505], [-4.634, 4.998, 11.56], [-3.086, 6.682, 11.922], [-3.981, 9.557, 11.844], [-1.81, 1.63, 12.228], [-1.529, 8.635, 12.331], [-5.29, 7.458, 12.643], [-3.922, 3.045, 12.71], [0.085, 4.341, 12.74], [1.388, 6.612, 12.33], [-6.394, 3.625, 13.185], [-2.298, 4.901, 13.462], [0.616, 2.014, 14.406], [0.843, 8.104, 14.373], [-3.152, 7.196, 14.594], [-1.783, 2.659, 14.675], [-1.465, 9.102, 14.78], [-5.588, 7.788, 15.116], [-0.202, 4.788, 15.274], [-4.218, 9.832, 14.564], [-4.063, 3.451, 15.43], [-2.472, 5.298, 16.132], [1.448, 6.508, 16.186], [-6.553, 3.827, 15.857], [-4.996, 5.946, 16.557], [-0.968, 7.345, 16.505], [-1.111, 0.955, 16.473], [2.094, 4.487, 17.695], [-1.926, 9.628, 17.45], [-1.821, 3.24, 17.578], [-0.347, 5.246, 18.15], [-4.201, 10.438, 18.189], [-4.267, 3.99, 17.99], [-2.742, 5.901, 18.688], [1.117, 7.254, 18.646], [-6.575, 4.656, 18.682], [-5.071, 6.565, 19.348], [-1.275, 7.867, 19.049], [-1.245, 1.528, 19.233], [0.242, 3.513, 19.794], [-3.565, 8.648, 19.783], [-3.759, 2.246, 19.678], [-0.533, 5.792, 20.803], [3.219, 7.105, 20.765], [-4.349, 4.56, 20.835], [-2.84, 6.643, 21.275], [0.754, 7.938, 21.123], [-6.809, 5.284, 21.268], [-5.24, 7.084, 22.035], [-1.366, 8.316, 22.567], [-1.47, 2.045, 21.87]]}}, {"contact_face": "(10-11)", "contact_strains_percent": [-4.5, -5.0], "area_angstrom2": 74.0, "formula": "Ga36Pt31Si82", "electron_barrier_eV": 0.67, "hole_barrier_eV": 0.45, "interface_energy_J_per_m2": 0.58, "rough_electron_barriers_at_the_semiconductors_upper_and_lower_faces_from_the_field_in_its_middle_eV": [0.52, 0.81], "k_mesh": [4, 4, 1], "largest_force_eV_per_angstrom": 0.105, "relaxation_settled": true, "thickest_mixed_layer_angstrom": 0.8, "contact_atoms": 67, "contact_atoms_over_3.6_angstrom_from_the_semiconductors": 38, "structure_from_the_learned_potential": {"lattice_angstrom": [[3.846, 7.693, 0.0], [-7.693, 3.846, 0.0], [-2.805, -2.158, 36.348]], "species": ["Pt", "Pt", "Pt", "Pt", "Pt", "Pt", "Ga", "Ga", "Ga", "Ga", "Ga", "Ga", "Ga", "Ga", "Ga", "Pt", "Pt", "Pt", "Pt", "Si", "Si", "Si", "Pt", "Pt", "Si", "Si", "Si", "Si", "Si", "Si", "Si", "Si", "Si", "Si", "Si", "Si", "Si", "Si", "Si", "Si", "Si", "Si", "Si", "Si", "Si", "Si", "Si", "Si", "Si", "Si", "Si", "Si", "Si", "Si", "Si", "Si", "Si", "Si", "Si", "Si", "Si", "Si", "Si", "Si", "Si", "Si", "Si", "Si", "Si", "Si", "Si", "Si", "Si", "Si", "Si", "Si", "Si", "Si", "Si", "Si", "Si", "Si", "Si", "Si", "Si", "Si", "Si", "Si", "Si", "Si", "Si", "Si", "Si", "Si", "Si", "Si", "Si", "Si", "Si", "Pt", "Si", "Pt", "Si", "Si", "Si", "Pt", "Pt", "Pt", "Pt", "Pt", "Ga", "Ga", "Ga", "Ga", "Ga", "Ga", "Ga", "Ga", "Ga", "Pt", "Pt", "Pt", "Pt", "Pt", "Pt", "Ga", "Ga", "Ga", "Ga", "Ga", "Ga", "Ga", "Ga", "Ga", "Pt", "Pt", "Pt", "Pt", "Pt", "Pt", "Ga", "Ga", "Ga", "Ga", "Ga", "Ga", "Ga", "Ga", "Ga"], "cartesian_positions_angstrom": [[-6.365, 4.672, -14.211], [-1.237, 8.542, -14.105], [1.278, 7.236, -14.247], [-5.11, 7.261, -14.125], [-1.258, 2.068, -14.011], [-2.527, 5.976, -14.094], [2.381, 5.583, -12.846], [-0.419, 6.255, -12.647], [-1.891, 10.496, -12.617], [-2.012, 4.016, -12.575], [0.54, 3.107, -12.556], [-4.507, 5.274, -12.534], [0.671, 9.002, -12.274], [-2.836, 7.879, -12.259], [-0.357, 0.519, -12.15], [-5.113, 7.46, -11.133], [-3.85, 3.42, -10.936], [-3.785, 9.958, -10.897], [-0.169, 4.639, -10.445], [-0.096, 7.141, -10.331], [0.173, 2.066, -10.188], [-3.88, 5.662, -9.948], [2.055, 8.017, -9.772], [-2.27, 7.908, -9.748], [-1.793, 10.238, -9.564], [-2.007, 2.84, -9.58], [1.98, 5.486, -9.478], [-1.771, 5.588, -8.865], [-5.773, 5.835, -8.626], [-5.794, 3.783, -7.509], [1.941, 4.036, -7.505], [-1.878, 7.482, -7.438], [1.931, 8.374, -7.441], [-1.936, 3.184, -7.273], [0.05, 7.726, -6.144], [-3.883, 3.812, -6.128], [-3.837, 7.697, -6.132], [-7.717, 3.856, -6.157], [0.023, 3.852, -6.13], [0.0, 9.616, -4.76], [-3.846, 5.77, -4.76], [-3.846, 9.616, -4.76], [0.0, 1.923, -4.76], [0.0, 5.77, -4.76], [1.923, 5.77, -3.4], [-1.923, 1.923, -3.4], [-1.923, 5.77, -3.4], [-1.923, 9.616, -3.4], [-5.77, 5.77, -3.4], [1.923, 7.693, -2.04], [-1.923, 3.846, -2.04], [-1.923, 7.693, -2.04], [-5.77, 3.846, -2.04], [-5.77, 7.693, -2.04], [-3.846, 7.693, -0.68], [-7.693, 3.846, -0.68], [0.0, 3.846, -0.68], [0.0, 7.693, -0.68], [-3.846, 3.846, -0.68], [-3.846, 9.616, 0.68], [0.0, 1.923, 0.68], [0.0, 5.77, 0.68], [0.0, 9.616, 0.68], [-3.846, 5.77, 0.68], [-1.923, 5.77, 2.04], [-1.923, 9.616, 2.04], [-5.77, 5.77, 2.04], [1.923, 5.77, 2.04], [-1.923, 1.923, 2.04], [-1.923, 7.693, 3.4], [-5.77, 3.846, 3.4], [-5.77, 7.693, 3.4], [1.923, 7.693, 3.4], [-1.923, 3.846, 3.4], [0.0, 3.846, 4.76], [0.0, 7.693, 4.76], [-3.846, 3.846, 4.76], [-3.846, 7.693, 4.76], [-3.846, 11.539, 4.76], [0.004, 5.754, 6.139], [-0.027, 9.616, 6.157], [-3.822, 5.762, 6.137], [-3.824, 9.614, 6.102], [-0.043, 1.945, 6.093], [-5.812, 5.797, 7.408], [1.964, 5.736, 7.456], [-1.93, 1.96, 7.509], [-1.965, 9.618, 7.542], [-1.895, 5.713, 7.556], [1.993, 7.681, 8.755], [-5.858, 3.936, 8.793], [-5.567, 7.651, 8.796], [-1.968, 7.658, 8.889], [-1.981, 3.811, 8.997], [0.08, 7.723, 10.076], [-4.0, 4.293, 10.171], [3.797, 7.703, 10.264], [-3.818, 6.722, 10.296], [-0.704, 3.633, 10.984], [1.721, 3.892, 11.056], [0.436, 5.877, 11.478], [-1.98, 7.797, 11.474], [-2.989, 9.9, 11.701], [-6.505, 5.534, 11.748], [0.181, 9.385, 11.827], [-1.211, 1.502, 11.919], [-4.971, 3.663, 12.322], [2.48, 6.337, 12.618], [-1.523, 5.206, 12.663], [-4.178, 6.364, 12.769], [-2.053, 7.296, 14.007], [-0.906, 3.169, 14.049], [1.664, 8.255, 14.094], [-4.811, 8.346, 14.187], [0.411, 5.76, 14.283], [-3.411, 10.835, 14.31], [-0.824, 9.833, 14.343], [-5.931, 5.489, 14.358], [-3.238, 4.51, 14.42], [0.986, 3.876, 15.8], [-0.258, 1.28, 15.752], [-0.205, 7.716, 15.744], [-2.789, 8.97, 15.849], [-2.763, 2.605, 15.957], [-4.087, 6.429, 15.849], [0.376, 5.86, 17.316], [-3.46, 10.982, 17.319], [-3.45, 4.597, 17.382], [-0.836, 3.186, 17.47], [-4.742, 8.371, 17.39], [-0.857, 9.573, 17.462], [1.736, 8.227, 17.479], [-5.979, 5.69, 17.508], [-2.1, 6.969, 17.485], [-2.793, 2.527, 19.025], [1.084, 3.819, 19.001], [-2.778, 8.949, 19.003], [2.336, 6.414, 19.035], [-5.368, 3.852, 19.035], [-1.49, 5.157, 19.048], [1.647, 8.378, 20.563], [-6.016, 5.849, 20.594], [-2.147, 7.161, 20.594], [0.441, 5.722, 20.645], [-3.403, 10.885, 20.618], [-3.462, 4.518, 20.558], [-0.845, 3.072, 20.656], [-4.661, 8.22, 20.714], [-0.83, 9.505, 20.783]]}, "structure_relaxed_in_r2scan": {"lattice_angstrom": [[3.846, 7.693, 0.0], [-7.693, 3.846, 0.0], [-2.798, -2.169, 36.391]], "species": ["Pt", "Pt", "Pt", "Pt", "Pt", "Pt", "Ga", "Ga", "Ga", "Ga", "Ga", "Ga", "Ga", "Ga", "Ga", "Pt", "Pt", "Pt", "Pt", "Si", "Si", "Si", "Pt", "Pt", "Si", "Si", "Si", "Si", "Si", "Si", "Si", "Si", "Si", "Si", "Si", "Si", "Si", "Si", "Si", "Si", "Si", "Si", "Si", "Si", "Si", "Si", "Si", "Si", "Si", "Si", "Si", "Si", "Si", "Si", "Si", "Si", "Si", "Si", "Si", "Si", "Si", "Si", "Si", "Si", "Si", "Si", "Si", "Si", "Si", "Si", "Si", "Si", "Si", "Si", "Si", "Si", "Si", "Si", "Si", "Si", "Si", "Si", "Si", "Si", "Si", "Si", "Si", "Si", "Si", "Si", "Si", "Si", "Si", "Si", "Si", "Si", "Si", "Si", "Si", "Pt", "Si", "Pt", "Si", "Si", "Si", "Pt", "Pt", "Pt", "Pt", "Pt", "Ga", "Ga", "Ga", "Ga", "Ga", "Ga", "Ga", "Ga", "Ga", "Pt", "Pt", "Pt", "Pt", "Pt", "Pt", "Ga", "Ga", "Ga", "Ga", "Ga", "Ga", "Ga", "Ga", "Ga", "Pt", "Pt", "Pt", "Pt", "Pt", "Pt", "Ga", "Ga", "Ga", "Ga", "Ga", "Ga", "Ga", "Ga", "Ga"], "cartesian_positions_angstrom": [[-6.345, 4.654, -14.237], [-1.237, 8.577, -14.115], [1.253, 7.209, -14.293], [-5.096, 7.28, -14.167], [-1.273, 2.059, -14.005], [-2.494, 5.962, -14.096], [2.406, 5.598, -12.884], [-0.421, 6.283, -12.649], [-1.885, 10.516, -12.614], [-1.97, 4.027, -12.548], [0.565, 3.043, -12.571], [-4.475, 5.288, -12.557], [0.687, 8.994, -12.291], [-2.823, 7.859, -12.249], [-0.353, 0.535, -12.109], [-5.111, 7.473, -11.187], [-3.872, 3.442, -10.948], [-3.76, 9.94, -10.892], [-0.21, 4.635, -10.475], [-0.06, 7.131, -10.291], [0.201, 2.112, -10.171], [-3.918, 5.663, -9.932], [2.089, 8.001, -9.766], [-2.193, 7.996, -9.732], [-1.772, 10.31, -9.535], [-2.016, 2.846, -9.591], [1.969, 5.46, -9.51], [-1.804, 5.638, -8.902], [-5.782, 5.842, -8.572], [-5.802, 3.798, -7.461], [1.923, 4.062, -7.498], [-1.878, 7.482, -7.424], [1.935, 8.359, -7.414], [-1.941, 3.126, -7.266], [0.048, 7.719, -6.138], [-3.868, 3.813, -6.122], [-3.847, 7.705, -6.134], [-7.724, 3.842, -6.131], [0.006, 3.857, -6.132], [0.0, 9.616, -4.76], [-3.846, 5.77, -4.76], [-3.846, 9.616, -4.76], [0.0, 1.923, -4.76], [0.0, 5.77, -4.76], [1.923, 5.77, -3.4], [-1.923, 1.923, -3.4], [-1.923, 5.77, -3.4], [-1.923, 9.616, -3.4], [-5.77, 5.77, -3.4], [1.923, 7.693, -2.04], [-1.923, 3.846, -2.04], [-1.923, 7.693, -2.04], [-5.77, 3.846, -2.04], [-5.77, 7.693, -2.04], [-3.846, 7.693, -0.68], [-7.693, 3.846, -0.68], [0.0, 3.846, -0.68], [0.0, 7.693, -0.68], [-3.846, 3.846, -0.68], [-3.846, 9.616, 0.68], [0.0, 1.923, 0.68], [0.0, 5.77, 0.68], [0.0, 9.616, 0.68], [-3.846, 5.77, 0.68], [-1.923, 5.77, 2.04], [-1.923, 9.616, 2.04], [-5.77, 5.77, 2.04], [1.923, 5.77, 2.04], [-1.923, 1.923, 2.04], [-1.923, 7.693, 3.4], [-5.77, 3.846, 3.4], [-5.77, 7.693, 3.4], [1.923, 7.693, 3.4], [-1.923, 3.846, 3.4], [0.0, 3.846, 4.76], [0.0, 7.693, 4.76], [-3.846, 3.846, 4.76], [-3.846, 7.693, 4.76], [-3.846, 11.539, 4.76], [-0.012, 5.754, 6.13], [-0.032, 9.614, 6.153], [-3.823, 5.762, 6.136], [-3.835, 9.61, 6.104], [-0.04, 1.946, 6.091], [-5.815, 5.786, 7.412], [1.941, 5.735, 7.452], [-1.931, 1.961, 7.489], [-1.978, 9.613, 7.538], [-1.901, 5.716, 7.551], [1.995, 7.685, 8.729], [-5.876, 3.922, 8.801], [-5.529, 7.654, 8.794], [-1.946, 7.66, 8.883], [-2.002, 3.805, 8.977], [0.099, 7.738, 10.064], [-4.008, 4.298, 10.151], [3.764, 7.688, 10.26], [-3.799, 6.702, 10.268], [-0.701, 3.651, 10.95], [1.726, 3.895, 11.065], [0.451, 5.893, 11.482], [-1.95, 7.801, 11.467], [-2.951, 9.907, 11.707], [-6.487, 5.534, 11.719], [0.187, 9.391, 11.85], [-1.212, 1.524, 11.867], [-4.952, 3.677, 12.343], [2.512, 6.348, 12.573], [-1.482, 5.17, 12.662], [-4.145, 6.437, 12.765], [-2.036, 7.275, 14.021], [-0.903, 3.16, 14.059], [1.665, 8.25, 14.072], [-4.786, 8.395, 14.209], [0.406, 5.766, 14.274], [-3.359, 10.855, 14.27], [-0.808, 9.815, 14.346], [-5.957, 5.581, 14.282], [-3.237, 4.515, 14.381], [1.012, 3.912, 15.814], [-0.255, 1.27, 15.704], [-0.18, 7.713, 15.745], [-2.793, 8.983, 15.836], [-2.757, 2.632, 15.953], [-4.09, 6.397, 15.844], [0.377, 5.867, 17.339], [-3.457, 10.983, 17.319], [-3.44, 4.598, 17.406], [-0.834, 3.227, 17.454], [-4.724, 8.381, 17.399], [-0.863, 9.592, 17.45], [1.746, 8.23, 17.454], [-5.991, 5.695, 17.46], [-2.097, 6.983, 17.487], [-2.784, 2.5, 19.012], [1.101, 3.8, 19.002], [-2.763, 8.942, 19.016], [2.342, 6.435, 19.05], [-5.376, 3.891, 19.017], [-1.495, 5.174, 19.082], [1.65, 8.372, 20.598], [-5.988, 5.841, 20.622], [-2.15, 7.155, 20.63], [0.45, 5.72, 20.676], [-3.374, 10.869, 20.651], [-3.473, 4.478, 20.581], [-0.836, 3.059, 20.627], [-4.657, 8.214, 20.7], [-0.814, 9.497, 20.797]]}}], "notes_on_the_results": {"notes": ["in 2 of its 4 cells the two crystals have mixed, so the interface isn't abrupt: the barrier there is that of the mixed layer found, and not of the contact's own crystal and face, and the interface energy includes the heat of that reaction, as far as this thin cell and short search let it go", "the search could add or remove atoms at the chemical potentials given, as if from a reservoir, and the interface energy includes what that gained; had the two crystals been their only source, with pure elements left over, the same cells would give 1.03 J/m², or less if those elements reacted in turn"]}, "run_times": ["structure search with the learned potential PET-MAD, 5 runs (149 to 253 atoms): 692 to 908 s each on 16 vCPUs (AMD EPYC, Intel Xeon).", "r²SCAN relaxation in our DFT code (253 atoms): 268 s on 60 vCPUs (AMD EPYC).", "r²SCAN single point in our DFT code (253 atoms): 779 s on 60 vCPUs (Intel Xeon).", "r²SCAN relaxation in our DFT code, 3 runs (149 to 195 atoms): 134 to 271 s each on 16 vCPUs (AMD EPYC, Intel Xeon).", "r²SCAN single point in our DFT code (195 atoms): 184 s on 60 vCPUs (AMD EPYC).", "r²SCAN single point in our DFT code, 2 runs (149 to 152 atoms): 202 to 411 s each on 16 vCPUs (AMD EPYC)."]}